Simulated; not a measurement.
{"formula": "Bi2W2O9", "space_group": "Pbcn", "property": "refractive index and optical absorption", "method": {"name": "r²SCAN by independent particles, moved to HSE06's gap, without excitons, local fields, phonons or spin–orbit coupling", "program": "dft", "known_error": "In our tests on 54 crystals with direct gaps over 1.2 eV, it missed the refractive index measured below the gap by 3% on average, while Abbe numbers were about a quarter too high, and absorption near the edge was often only half the measured."}, "notes": ["If p, d or f levels of Bi and W form a band edge, spin–orbit coupling mixes them, which can brighten a weak or forbidden transition, though not one that parity forbids, and can shrink the spread between polarisations.", "The onsets share the error of HSE06's gap. In our tests on 25 oxides of early transition metals to which it gave 2 to 4 eV, HSE06 missed the measured gap, mostly an edge of absorption, by 0.4 eV on average, and was usually too wide.", "Coordinates of k are in the reciprocal axes of the conventional cell."], "caution": "Some of these results are doubtful; see the notes after them.", "structure": {"cell": {"a": 23.836, "b": 5.436, "c": 5.458}, "sites": [["Bi", "8d", 0.1963, 0.2282, 0.1342], ["W", "8d", 0.0764, 0.2543, 0.6666], ["O", "4c", 0, 0.6911, 0.25], ["O", "8d", 0.0655, 0.0424, 0.4254], ["O", "8d", 0.0879, 0.4694, 0.9937], ["O", "8d", 0.1515, 0.1809, 0.7268], ["O", "8d", 0.2498, 0.012, 0.4141]], "relaxed_in": "r²SCAN", "starting_structure": "a measured one from the Crystallography Open Database"}, "values": {"refractive_index_at_long_wavelengths": 2.33, "electronic_permittivity": 5.45, "refractive_index_at_589_nm": 2.43, "refractive_index_at_589_nm_by_polarisation": {"along a": 2.47, "along b": 2.44, "along c": 2.37}, "birefringence_at_long_wavelengths": 0.074, "birefringence_at_589_nm": 0.093, "abbe_number": 20, "onset_of_direct_absorption_at_1_per_μm_eV": 3.84, "onset_above_band_gap_eV": 0.25, "onset_of_direct_absorption_at_10_per_μm_eV": 4.26, "direct_absorption_at_589_nm_per_μm": 0, "efficiency_of_an_ideal_solar_cell_0.5_μm_thick_by_direct_absorption_percent": 0.4}, "ground_state": {"method": "r²SCAN", "program": "dft", "energy_above_hull_meV_per_atom": 0, "magnetic_order": "none"}, "notes_on_the_results": {"notes": ["Every transition is moved up by 0.76 eV, which makes the least direct gap 3.64 eV, as in HSE06. The band gap in HSE06 is 3.58 eV, and without phonons nothing is absorbed between the two.", "The transition across r²SCAN's least direct gap, at a point near k = (0, 0.08, 0), is weak: its Kane energy 2|p|²/m is 0.07 eV, as a mean over polarisations (0.13 along a, 0.06 along b and 0.01 along c). Several states lie at each end, and the Kane energy is summed over those at one end. The first transition at that point whose mean Kane energy is 1 eV or more lies 1.28 eV higher.", "Some polarisation reaches 1 per μm at 3.67 eV, and at 3.94 eV all of them do, a spread of 0.27 eV. By axis, it is first reached at 3.67 eV along a, 3.82 eV along b and 3.94 eV along c. In between, the strongest absorption falls back to 1.2 per μm, at 3.76 eV.", "Up to 11 eV, the mean ε₂, smoothed, has peaks of 9.1 at 5.4 eV and 8.9 at 6.2 eV.", "Spin–orbit coupling, which is left out, narrows the least direct gap by 0.07 eV, and may move the onsets by as much.", "The remaining notes are on the crystal's structure and ground state.", "The crystal's relaxation began in space group Pna2_1 with 52 atoms in the primitive cell, and ended within 0.03 Å of the higher symmetry of space group Pbcn.", "Without spin–orbit coupling, a wide gap in r²SCAN of an oxide of Bi is typically within about 10% of the measured edge of absorption."]}, "run_times": {"this_property": ["HSE06 single point with band energies (52 atoms, 18 k-points, bands at 4 k-points): 2.1 min on 32 vCPUs (AMD EPYC).", "r²SCAN single point with independent-particle optics, 2 runs (52 atoms, 24 k-points): 47 s (1 k-point for the optics, 120 empty bands) and 13 min (192 empty bands) on 16 vCPUs (AMD EPYC).", "Together these used 4.9 vCPU-hours."]}}